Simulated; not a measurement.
{"formula": "K3Ca2RhO6", "space_group": "C2/m", "property": "orbital make-up of the electronic states", "method": {"name": "r²SCAN, with Löwdin's projections of the states", "program": "our DFT code", "known_error": "In our tests on 61 crystals, our DFT code and VASP agreed within 0.05 eV on a centre and 1 point on a share nine times in ten, but another choice of orbitals often changes a share by 10 to 60% of itself, and typically moves a centre by 0.1 eV, or by 0.3 for an early metal's d and 0.7 for a metal's p."}, "notes": ["Our DFT code projects the states on free atoms' orbitals, made orthogonal by Löwdin's method, and our own script averages over energy, so counts and shares are approximate.", "A shell's centre is the mean energy of the middle 80% of its filled states, over all its element's atoms, and its marks are the means around their 10% and 90% points. Its count includes its share of the bonds, so a formally empty shell has one too.", "What a shell has below the lowest energy that is counted, as in the 2s bands of N, O and F, is left out, so its count can be short.", "Energies are from the valence-band top, and states are counted down to −12 eV, or −17 for K 3p. A shell may have gaps between its marks, so its centre is a mean and needn't be a level. Weight in a distant band can pull a mark far out, and the centre too.", "The shares of the highest filled and the lowest empty state are means over any states that are degenerate with them. Those within 0.3 eV can differ, since a flatter band nearby can outweigh that state.", "The rest of the states lies in shells that aren't named, such as most elements' outer s, or in no orbital, as between the atoms. Most metals' empty p shells aren't projected on, so their neighbours' counts and shares take in part of that weight.", "The empty d shell of Ca is projected on for the shares, and not for the counts.", "The d shell of Ca is wide enough to take in part of the neighbours' states, so its weight in the filled states can be too high.", "The remaining notes are on the crystal's structure and ground state.", "r²SCAN can choose the wrong magnetic order, or give one to a crystal that really has none."], "caution": "The crystal's structure or ground state is in some doubt; see the notes after the results.", "structure": {"cell": {"a": 5.758, "b": 10.049, "c": 6.355, "beta": 107.54}, "sites": [["K", "2a", 0, 0, 0], ["K", "4g", 0, 0.3312, 0], ["Ca", "4h", 0, 0.1686, 0.5], ["Rh", "2d", 0, 0.5, 0.5], ["O", "4i", 0.2795, 0, 0.6815], ["O", "8j", 0.2101, 0.3528, 0.6877]], "relaxed_in": "r²SCAN", "starting_structure": "a calculated one from the Alexandria database"}, "values": {"filled_shells": {"K 3p": {"electrons_per_atom": 5.9, "centre_eV": -13.34, "lower_mark_eV": -13.9, "upper_mark_eV": -13.0}, "Rh 4d": {"electrons_per_atom": 6.7, "centre_eV": -4.06, "lower_mark_eV": -5.5, "upper_mark_eV": -0.5}, "O 2p": {"electrons_per_atom": 5.1, "centre_eV": -2.32, "lower_mark_eV": -4.6, "upper_mark_eV": -1.1}}, "shares_within_0.3_eV_of_the_valence_band_top_percent": {"O 2p": 47, "Rh 4d": 46, "Ca 3d": 2, "the rest": 5}, "shares_within_0.3_eV_of_the_conduction_band_bottom_percent": {"Rh 4d": 51, "O 2p": 43, "Ca 3d": 2, "the rest": 4}, "shares_of_the_highest_filled_state_percent": {"O 2p": 51, "Rh 4d": 44, "Ca 3d": 2, "the rest": 4}, "shares_of_the_lowest_empty_state_percent": {"Rh 4d": 54, "O 2p": 39, "Ca 3d": 2, "the rest": 5}}, "ground_state": {"method": "r²SCAN", "program": "our DFT code", "energy_above_hull_meV_per_atom": 5, "magnetic_order": "antiferromagnetic"}, "notes_on_the_results": {"notes": ["The highest energy at which K 3p holds most of the states is −12.92 eV, and the next band begins 7.20 eV above that.", "The remaining notes are on the crystal's structure and ground state.", "Without a U, the gap in r²SCAN of a compound with moments on an open d shell can be several times too narrow.", "The ground state leaves out spin–orbit coupling, which is strong on Rh, and can change or remove the moments, and with them the order and any gap."]}, "run_times": {"this_property": ["Our DFT code, r²SCAN single point with density of states, 2 runs (24 atoms, 108 k-points, 605-point k-mesh for the density of states, spin-polarised): 2.4 to 3.4 min each on 16 vCPUs (Intel Xeon).", "Of these, the runs added for the analysis of the shells (methods run: r²SCAN) used 38 vCPU-minutes.", "Of these, the runs added for the analysis of the band edges (methods run: r²SCAN) used 54 vCPU-minutes.", "A calculation may also rest on runs that weren't added for it."]}}